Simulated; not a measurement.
{"material": "Sc₂Sb on c-BN(001)", "family": "contacts to nitride semiconductors", "design": {"semiconductor": "c-BN", "face": "(001)", "contact": "Sc2Sb"}, "name": "Sc₂Sb on c-BN(001)", "semiconductor": "c-BN", "semiconductor_face": "(001)", "contact": "Sc2Sb", "contact_structure": "relaxed from COD 8100587", "contact_space_group": "P4/nmm", "spin": "none, so any magnetic order is left out", "terminating_element": null, "segregated_element": null, "method": "Periodic cells of alternating semiconductor and contact, each with two interfaces and its own orientation of the contact, which takes the strain. The learned potential PET-MAD chose each cell's endings and arrangement. Our DFT code then relaxed all but the semiconductor's middle in r²SCAN (PAW, 480 eV). A barrier joins r²SCAN's Fermi level to the bulk's HSE06 band edges through the electrostatic potential in that middle, with spin–orbit coupling in the valence edge. It and the interface energy are means of the cell's two interfaces. The interface energy is against the bulk semiconductor and the strained contact, whose strain energy is the learned potential's, at the chemical potentials given, which are in the middle of any range that is left free, and against the pure element for any added atoms. That with no reservoir has each cell at the potentials that favour it least, of those that the two crystals allow. A relaxation has settled once its forces are under 0.12 eV/Å and the next step promises under 0.03 eV, or once they are under 0.35 eV/Å and two steps have gained under 0.03 eV.", "check_against_measurements": {"summary": "This method failed its comparison with measurements on such contacts. Against published electron barriers of 13 contacts on GaN and AlN, it was 1.16 eV off (root mean square), though studies of n-type and p-type layers differ by more than that among themselves. Within one study, the difference between two contacts was 1.00 eV off, which is worse than the 0.42 eV of predicting none. AlGaN₂, BN, most compounds and interface energies are unchecked. That comparison came before the search was made to favour stoichiometric faces, and a rerun of most of its cases was still worse than predicting none. The calculated gaps of GaN and AlN are 3.15 and 5.61 eV, against a measured 3.43 (Liu et al., MRS Proceedings) and 6.02 (Physical Review B 82, 075208, 2010). So these values are this method's, and aren't known to be a real contact's.", "properties": {}}, "notes": ["with one cell, the barrier is that of the arrangement found, and another search could give a different one", "every interface is clean and at 0 K; the search lets the outer 3 to 4 Å of each crystal mix, which for a reactive metal can take up most or all of the contact, as that may be only 11 Å thick", "the search is short and can miss the lowest arrangement, and the barriers have no image lowering or band bending", "the k-mesh is shifted to leave out the zone's centre, so states at a band's very edge aren't sampled; a negative barrier means that the Fermi level lies in the band, and its size is rough", "VASP supplied the band edges' small steps from the k-mesh to the true extrema, and the spin–orbit shift", "in choosing the cells, any more or less N than a stoichiometric face has was priced at whichever end of the semiconductor's range of chemical potentials favours it least"], "caution": "Some of these results are doubtful; see the notes after them.", "electron_barrier_eV": 3.13, "hole_barrier_eV": 2.65, "hse06_band_gap_eV": 5.78, "interface_energy_J_per_m2": 0.8, "interface_energy_with_no_reservoir_J_per_m2": 2.77, "values_are": "means over the cells", "cells_without_a_result": 0, "barrier_standard_error_eV": 0.8, "barrier_standard_error_is": "from the difference between a cell's two interfaces", "chemical_potentials_against_the_elements_eV": {"B": -1.32, "N": -1.32, "Sc": -0.69, "Sb": -1.37}, "cells": [{"contact_face": "(001)", "contact_strains_percent": [-4.2, -4.2], "area_angstrom2": 32.6, "formula": "B44N48Sb8Sc20", "electron_barrier_eV": 3.13, "hole_barrier_eV": 2.65, "interface_energy_J_per_m2": 0.8, "rough_electron_barriers_at_the_semiconductors_upper_and_lower_faces_from_the_field_in_its_middle_eV": [3.93, 2.33], "k_mesh": [6, 6, 1], "largest_force_eV_per_angstrom": 0.33, "relaxation_settled": true, "thickest_mixed_layer_angstrom": 0.8, "contact_atoms": 28, "contact_atoms_over_3.6_angstrom_from_the_semiconductors": 19, "structure_from_the_learned_potential": {"lattice_angstrom": [[2.555, 5.11, 0.0], [-5.11, 2.555, 0.0], [1.941, -2.232, 35.32]], "species": ["Sc", "Sc", "Sb", "Sb", "Sc", "Sc", "Sc", "Sc", "N", "N", "N", "N", "B", "B", "B", "B", "B", "N", "N", "N", "N", "N", "B", "B", "B", "B", "B", "N", "N", "N", "N", "N", "B", "B", "B", "B", "B", "N", "N", "N", "N", "N", "B", "B", "B", "B", "B", "N", "N", "N", "N", "N", "B", "B", "B", "B", "B", "N", "N", "N", "N", "N", "B", "B", "B", "B", "B", "N", "N", "N", "N", "N", "B", "B", "B", "B", "B", "N", "N", "N", "N", "N", "B", "B", "B", "B", "B", "N", "N", "N", "N", "N", "B", "B", "B", "B", "Sc", "N", "N", "N", "N", "Sc", "Sc", "Sc", "Sb", "Sb", "Sc", "Sc", "Sc", "Sc", "Sb", "Sb", "Sc", "Sc", "Sc", "Sc", "Sb", "Sb", "Sc", "Sc"], "cartesian_positions_angstrom": [[-1.269, 1.277, -12.538], [-2.545, 5.11, -12.531], [-3.824, 2.554, -11.812], [0.009, 3.835, -11.744], [0.101, 1.696, -9.65], [-0.082, 5.972, -9.643], [-2.123, 3.734, -9.63], [-2.97, 6.487, -9.624], [-1.324, 5.262, -8.164], [-3.779, 4.954, -8.162], [1.317, 5.127, -8.144], [-1.317, 2.534, -8.147], [-2.551, 5.106, -7.288], [0.037, 2.518, -7.293], [-0.035, 5.141, -7.289], [2.268, 5.105, -7.07], [-2.272, 2.553, -7.074], [-0.0, 3.826, -6.372], [-2.544, 3.818, -6.318], [-2.561, 6.39, -6.32], [-2.565, 1.295, -6.306], [0.008, 1.255, -6.311], [1.253, 3.822, -5.41], [-1.247, 3.84, -5.407], [-1.286, 6.404, -5.401], [-3.825, 3.81, -5.403], [-1.275, 1.276, -5.363], [-1.274, 5.116, -4.521], [1.276, 2.544, -4.524], [-1.266, 2.558, -4.511], [-3.838, 2.55, -4.509], [1.264, 5.101, -4.511], [-0.002, 5.113, -3.592], [-2.56, 2.556, -3.602], [-2.554, 5.112, -3.606], [0.0, -0.001, -3.597], [0.005, 2.552, -3.595], [0.0, 6.387, -2.71], [-2.555, 3.832, -2.71], [-2.555, 6.387, -2.71], [0.0, 1.278, -2.71], [0.0, 3.832, -2.71], [1.278, 3.832, -1.807], [-1.278, 1.278, -1.807], [-1.278, 3.832, -1.807], [-1.278, 6.387, -1.807], [-3.832, 3.832, -1.807], [1.278, 5.11, -0.903], [-1.278, 2.555, -0.903], [-1.278, 5.11, -0.903], [-3.832, 2.555, -0.903], [-3.832, 5.11, -0.903], [-2.555, 5.11, 0.0], [0.0, 0.0, 0.0], [0.0, 2.555, 0.0], [0.0, 5.11, 0.0], [-2.555, 2.555, 0.0], [-2.555, 6.387, 0.903], [0.0, 1.278, 0.903], [0.0, 3.832, 0.903], [0.0, 6.387, 0.903], [-2.555, 3.832, 0.903], [-1.278, 3.832, 1.807], [-1.278, 6.387, 1.807], [-3.832, 3.832, 1.807], [1.278, 3.832, 1.807], [-1.278, 1.278, 1.807], [-1.278, 5.11, 2.71], [-3.832, 2.555, 2.71], [-3.832, 5.11, 2.71], [1.278, 5.11, 2.71], [-1.278, 2.555, 2.71], [0.0, 2.551, 3.605], [-0.003, 5.098, 3.608], [-2.557, 2.557, 3.613], [-2.548, 5.108, 3.609], [0.003, -0.002, 3.61], [0.01, 1.283, 4.488], [-0.012, 6.373, 4.494], [-2.562, 6.362, 4.522], [-0.009, 3.827, 4.523], [-2.544, 3.85, 4.518], [-1.288, 1.284, 5.352], [-3.802, 3.838, 5.403], [-1.277, 6.417, 5.401], [1.26, 3.814, 5.416], [-1.28, 3.788, 5.452], [-3.868, 2.585, 6.211], [-1.244, 2.486, 6.259], [1.26, 5.101, 6.266], [1.279, 2.577, 6.399], [-1.251, 5.076, 6.472], [0.03, 0.15, 7.073], [0.096, 5.172, 7.184], [-0.085, 2.245, 7.203], [-2.624, 5.298, 7.404], [-2.602, 2.471, 7.948], [-2.39, 6.705, 8.151], [0.365, 5.561, 8.555], [-0.49, 2.894, 8.579], [-3.037, 4.324, 8.752], [-0.122, 0.991, 9.272], [1.244, 3.548, 9.505], [-1.235, 4.736, 9.589], [-1.884, 6.736, 11.741], [-0.6, 2.843, 11.869], [-3.148, 4.155, 12.559], [0.658, 5.416, 12.56], [-0.605, 2.874, 14.826], [-1.882, 6.709, 14.782], [-3.161, 4.156, 15.461], [0.672, 5.43, 15.464], [0.034, 0.96, 17.668], [-1.245, 4.793, 17.669], [1.311, 3.515, 17.67], [-2.522, 2.239, 17.67], [-0.604, 2.877, 19.87], [-1.882, 6.709, 19.869], [-3.158, 4.154, 20.544], [0.675, 5.432, 20.528]]}, "structure_relaxed_in_r2scan": {"lattice_angstrom": [[2.555, 5.11, 0.0], [-5.11, 2.555, 0.0], [1.952, -2.235, 35.291]], "species": ["Sc", "Sc", "Sb", "Sb", "Sc", "Sc", "Sc", "Sc", "N", "N", "N", "N", "B", "B", "B", "B", "B", "N", "N", "N", "N", "N", "B", "B", "B", "B", "B", "N", "N", "N", "N", "N", "B", "B", "B", "B", "B", "N", "N", "N", "N", "N", "B", "B", "B", "B", "B", "N", "N", "N", "N", "N", "B", "B", "B", "B", "B", "N", "N", "N", "N", "N", "B", "B", "B", "B", "B", "N", "N", "N", "N", "N", "B", "B", "B", "B", "B", "N", "N", "N", "N", "N", "B", "B", "B", "B", "B", "N", "N", "N", "N", "N", "B", "B", "B", "B", "Sc", "N", "N", "N", "N", "Sc", "Sc", "Sc", "Sb", "Sb", "Sc", "Sc", "Sc", "Sc", "Sb", "Sb", "Sc", "Sc", "Sc", "Sc", "Sb", "Sb", "Sc", "Sc"], "cartesian_positions_angstrom": [[-1.277, 1.275, -12.436], [-2.558, 5.107, -12.43], [-3.833, 2.551, -11.765], [-0.002, 3.831, -11.627], [0.094, 1.656, -9.567], [-0.096, 6.004, -9.568], [-2.105, 3.741, -9.533], [-3.007, 6.474, -9.532], [-1.324, 5.22, -8.145], [-3.79, 4.998, -8.146], [1.302, 5.139, -8.123], [-1.305, 2.521, -8.123], [-2.556, 5.102, -7.267], [0.032, 2.534, -7.271], [-0.036, 5.124, -7.272], [2.351, 5.119, -7.12], [-2.351, 2.542, -7.118], [0.008, 3.83, -6.356], [-2.544, 3.814, -6.314], [-2.567, 6.396, -6.326], [-2.569, 1.285, -6.311], [0.01, 1.264, -6.311], [1.264, 3.826, -5.417], [-1.253, 3.832, -5.421], [-1.292, 6.395, -5.416], [-3.825, 3.817, -5.412], [-1.279, 1.279, -5.383], [-1.273, 5.107, -4.525], [1.282, 2.549, -4.522], [-1.27, 2.559, -4.51], [-3.832, 2.55, -4.508], [1.272, 5.105, -4.515], [-0.001, 5.111, -3.609], [-2.554, 2.556, -3.606], [-2.55, 5.11, -3.615], [-0.001, -0.001, -3.607], [0.006, 2.554, -3.61], [0.0, 6.387, -2.71], [-2.555, 3.832, -2.71], [-2.555, 6.387, -2.71], [0.0, 1.278, -2.71], [0.0, 3.832, -2.71], [1.278, 3.832, -1.807], [-1.278, 1.278, -1.807], [-1.278, 3.832, -1.807], [-1.278, 6.387, -1.807], [-3.832, 3.832, -1.807], [1.278, 5.11, -0.903], [-1.278, 2.555, -0.903], [-1.278, 5.11, -0.903], [-3.832, 2.555, -0.903], [-3.832, 5.11, -0.903], [-2.555, 5.11, 0.0], [0.0, 0.0, 0.0], [0.0, 2.555, 0.0], [0.0, 5.11, 0.0], [-2.555, 2.555, 0.0], [-2.555, 6.387, 0.903], [0.0, 1.278, 0.903], [0.0, 3.832, 0.903], [0.0, 6.387, 0.903], [-2.555, 3.832, 0.903], [-1.278, 3.832, 1.807], [-1.278, 6.387, 1.807], [-3.832, 3.832, 1.807], [1.278, 3.832, 1.807], [-1.278, 1.278, 1.807], [-1.278, 5.11, 2.71], [-3.832, 2.555, 2.71], [-3.832, 5.11, 2.71], [1.278, 5.11, 2.71], [-1.278, 2.555, 2.71], [-0.003, 2.56, 3.612], [-0.006, 5.101, 3.614], [-2.557, 2.555, 3.618], [-2.548, 5.107, 3.619], [0.004, -0.003, 3.617], [-0.003, 1.288, 4.484], [-0.019, 6.374, 4.502], [-2.567, 6.362, 4.526], [-0.006, 3.833, 4.528], [-2.545, 3.844, 4.523], [-1.297, 1.294, 5.374], [-3.809, 3.843, 5.416], [-1.283, 6.429, 5.424], [1.261, 3.815, 5.432], [-1.28, 3.798, 5.465], [-3.874, 2.596, 6.225], [-1.246, 2.502, 6.273], [1.261, 5.106, 6.277], [1.288, 2.58, 6.405], [-1.252, 5.09, 6.472], [0.025, 0.137, 7.09], [0.092, 5.151, 7.182], [-0.08, 2.305, 7.207], [-2.612, 5.288, 7.407], [-2.616, 2.458, 7.934], [-2.373, 6.706, 8.165], [0.352, 5.546, 8.546], [-0.462, 2.892, 8.589], [-2.992, 4.34, 8.686], [-0.151, 0.988, 9.298], [1.276, 3.521, 9.506], [-1.217, 4.722, 9.604], [-1.987, 6.653, 11.845], [-0.475, 2.886, 11.932], [-3.117, 4.027, 12.645], [0.648, 5.519, 12.623], [-0.671, 2.843, 14.852], [-1.817, 6.734, 14.812], [-3.171, 4.198, 15.542], [0.682, 5.383, 15.53], [0.037, 0.949, 17.733], [-1.248, 4.799, 17.733], [1.299, 3.513, 17.747], [-2.509, 2.235, 17.739], [-0.604, 2.873, 19.929], [-1.883, 6.706, 19.924], [-3.16, 4.152, 20.616], [0.672, 5.428, 20.577]]}}], "notes_on_the_results": {"notes": ["in cell 1 one or more of the contact's atoms have at least four N neighbours, as in their nitride, which the mixed layer's thickness can miss; the barrier is that of this reacted interface", "in cell 1 the two interfaces together hold much more N than the semiconductor's formula gives, as the search could add and remove atoms; a real contact with less N to draw on could have another barrier", "the search could add or remove atoms at the chemical potentials given, as if from a reservoir, and the interface energy includes what that gained; had the two crystals been their only source, with pure elements left over, the same cells would give 2.77 J/m², or less if those elements reacted in turn"]}, "run_times": ["structure search with the learned potential PET-MAD (120 atoms): 929 s on 16 vCPUs (AMD EPYC).", "r²SCAN relaxation in our DFT code (120 atoms): 147 s on 16 vCPUs (AMD EPYC).", "r²SCAN single point in our DFT code (120 atoms): 509 s on 16 vCPUs (Intel Xeon)."]}